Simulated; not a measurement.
{"formula": "SrCu2GaAl", "space_group": "P4/nmm", "property": "plasma frequency and Fermi velocity", "method": {"name": "r²SCAN", "program": "The DFT code and BoltzTraP2 26.3.1", "known_error": "In our tests on 28 metals, its plasma frequencies missed the measured ones by 13% in the median and were mostly too high, most of all in the magnets Fe and FeSn, at 1.7 and 2.6 times the measured."}, "notes": ["BoltzTraP2 interpolated the bands from 276 irreducible k-points. The sums over the Fermi surface are at 300 K, without spin–orbit coupling. The plasma frequency is Drude's, unscreened. All electrons are taken to have one mean free path λ, which isn't calculated. Correlations that make electrons heavier are left out."], "values": {"plasma_frequency_eV": 5.46, "rms_fermi_velocity_1e5_m_per_s": 6.88, "resistivity_times_mean_free_path_1e-16_ohm_m2": 12.0, "lowest_plasma_frequency_eV": 4.41, "highest_plasma_frequency_eV": 5.92, "resistivity_times_mean_free_path_along_best_axis_1e-16_ohm_m2": 9.94, "resistivity_times_mean_free_path_along_worst_axis_1e-16_ohm_m2": 20.4}, "structure": {"origin_choice": 2, "cell": {"a": 4.324, "c": 10.193}, "sites": [["Sr", "2c", 0.25, 0.25, 0.2515], ["Cu", "2a", 0.75, 0.25, 0], ["Cu", "2c", 0.25, 0.25, 0.6295], ["Ga", "2b", 0.75, 0.25, 0.5], ["Al", "2c", 0.25, 0.25, 0.8846]], "relaxed_in": "r²SCAN", "starting_structure": "a calculated one from the Open Quantum Materials Database"}, "ground_state": {"method": "r²SCAN", "program": "dft", "energy_above_hull_meV_per_atom": 118, "magnetic_order": "none"}, "notes_on_the_results": {"notes": ["The plasma frequency is 5.92 eV in the ab plane and 4.41 along c, with a root mean square of 5.46. On their own k-mesh, these sums have 0.46 states per eV and atom at the Fermi level.", "The resistivity times λ is 9.94 × 10⁻¹⁶ Ω m² in the ab plane and 20.4 along c, with a harmonic mean of 12.0."]}, "run_times": {"this_property": ["r²SCAN single point with band energies (10 atoms, 256 k-points, bands at 50 k-points): 27 s on 4 vCPUs (Intel Xeon).", "r²SCAN single point with band energies, 4 runs (10 atoms, 256 k-points): from 11 s to 15 s (both of those: bands at 320 k-points) on 16 vCPUs, summing to 50 s.", "BoltzTraP2, band interpolation and Boltzmann transport, 3 runs (10 atoms, 8 bands): from 9 s (126 irreducible k-points) to 10 s (50 irreducible k-points) on 4 vCPUs (AMD EPYC), summing to 28 s.", "Together these used 17 vCPU-minutes."]}}